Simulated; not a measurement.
{"formula": "Hf6VBi2", "space_group": "P-62m", "property": "altermagnetism and spin splitting", "method": {"name": "r²SCAN", "program": "dft", "known_error": "Its classing of a given order agreed with a second analysis for all 137 antiferromagnets in our tests, so it is as sure as the calculated order and structure."}, "notes": ["The values leave out spin–orbit coupling.", "The remaining notes are on the crystal's structure and ground state.", "r²SCAN can give a metal moments that are too large, or that the real one lacks, and can choose the wrong order."], "caution": "The crystal's structure or ground state is in some doubt; see the notes after the results.", "structure": {"cell": {"a": 7.819, "c": 3.749}, "sites": [["Hf", "3f", 0.3797, 0, 0], ["Hf", "3g", 0.7604, 0, 0.5], ["V", "1a", 0, 0, 0], ["Bi", "2d", "1/3", "2/3", 0.5]], "relaxed_in": "r²SCAN", "starting_structure": "a calculated one from the Open Quantum Materials Database"}, "values": {"is_altermagnet": false, "largest_spin_moment_within_a_sphere_μB": 0.72}, "ground_state": {"method": "r²SCAN", "program": "dft", "energy_above_hull_meV_per_atom": 55, "magnetic_order": "antiferromagnetic", "kind_of_order_is_decided_in_this_method": false}, "notes_on_the_results": {"notes": ["In the calculated order, spins are parallel out to 7.50 Å, and opposed in 2/3 of the V–V pairs at 7.82 Å and in 2/3 at 8.67 Å. The real crystal's pattern can be another.", "It isn't an altermagnet, since a translation takes one spin's atoms to the other's, which makes the two spins' bands the same at every k-point. None of the orders that were searched is one.", "The remaining notes are on the crystal's structure and ground state.", "The magnetic order is undecided, since the lowest states are too close to rank with confidence.", "In its magnetic order, a distortion strains the crystal by up to 0.7% and shifts atoms by up to 0.07 Å, which is averaged out in the structure that is given."]}}